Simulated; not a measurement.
{"title": "A matched pair for the selective deposition of Mo: Mo(C₆H₆)₂, with no inhibitor, on TiSi₂(001) and on SiO₂", "precursor": "Mo(C₆H₆)₂ [bis(benzene)molybdenum]", "co-reactant": "H₂ [hydrogen]", "series": ["Selective deposition: Mo(C₆H₆)₂ [bis(benzene)molybdenum], with no inhibitor, on two surfaces. The first is each member in turn, and the second is amorphous SiO₂ with 4.1 OH per nm²", "Selective deposition: each precursor, with no inhibitor, on two surfaces. The first is bare C54-TiSi₂(001), and the second is amorphous SiO₂ with 4.1 OH per nm²"], "method": "Plane-wave PAW DFT, on periodic slabs. Learned potentials quenched any glass and proposed the poses and paths, and r²SCAN+rVV10 refined the lowest, so it gives the structures, bond lengths and charges. The other functionals' energies are single points on those structures, with hybrids only where the slab has a gap. A lower pose or path may exist, and only a few sorts of first reaction were searched.", "known_errors": "Such calculations failed our test of whether they predict a measured selectivity. A kinetic rule, which we fixed beforehand, turned their energies into a call of growth on one surface, on the other, or with no selectivity. It was right for 22 of 50 published cases (44%), where always saying “no selectivity” is right for 25. Of the 25 selective cases it got 6 and had 3 backwards, and it called 9 of the other 25 selective. Where all the functionals agreed it was right for 19 of 38. On 24 further cases it got 11, as does that same guess. This tests the slabs, the energies and that rule together, and says nothing of any one energy's accuracy. The simpler comparisons of rates that are given here weren't tested themselves, and neither they nor the methods' agreement should be read as a forecast of whether or where a film grows. Each surface is one small, ideal patch, which is taken to stay as it is. A rate is that of the most reactive site that was found, however scarce, so a face with few such sites can seem as reactive as one with many. Steps, grain boundaries, dirt, later reactions, the precursor's decomposition in the gas and the growth of nuclei are left out, so a ratio of first steps' rates isn't a film's selectivity. This method's transition states missed our check against measurements: r²SCAN+rVV10 put 18 of 19, mostly of small molecules on silicon and metals, lower against the gas than experiments do, and was off by 0.38 eV on average (76% of their mean size, or 3.7 decades in a rate at 250 °C), and rev-vdW-DF2 by 0.30 eV (59%). A second check judged r²SCAN+rVV10's mean errors by pass marks that we fixed beforehand. Its measurements are mostly of small molecules, and its desorptions mostly of weakly bound ones, near 200 K. The 55 free-energy barriers to desorption from metals were 22% off, mostly too high, which passes, but is no better than guessing one value for all (rev-vdW-DF2 was 30% off, mostly too low, and misses). Without Au and Ag r²SCAN+rVV10's error is 32%, which would miss. The 31 on bare oxides and graphite were 18% off, which passes (rev-vdW-DF2 was 29% off, and misses). The 20 prefactors of desorption were 1.5 decades off, mostly too high, which only just passes, but is no better than guessing one value for all. The 16 free-energy barriers to a first reaction on metals were 26% off, mostly too low, which misses (rev-vdW-DF2 was 26% off, mostly too low, and misses). The 14 free-energy barriers to a layer's decomposition on metals were 51% off, mostly too high, which misses, and is no better than guessing one value for all (rev-vdW-DF2 was 50% off, and misses). The worst was four times too high, in a perfect layer that left its fragments no free site, and 3 more layers gave no value. The 10 chances that a precursor reacts at a collision were 4.2 decades off, too high in 8, which misses, and is no better than guessing one value for all (rev-vdW-DF2 was 4.0 decades off, too high in 8, and misses). About half of those references are our estimates from the dose that saturates a face, whereas the calculation is for its best site. The 12 chances that H₂ or CH₄ reacts at a collision with a metal were 1.6 decades off, too high in 12, which passes (rev-vdW-DF2 was 1.0 decades off, too high in 10, and passes). The 43 full layers' densities were 27% off, which misses. On metals the outcome was right for 42 of 43 molecules that react on heating, and 18 of 27 that leave whole, which misses. Another 5 of its slowest cases hadn't ended. No rate was checked for a precursor of Mo, Ru or Hf, on a native oxide, or for any precursor on a layer. The TiSi₂(001) slab isn't in its lowest form. The values here count from the slab as it was prepared, unless they say otherwise. We didn't test whether a state has taken a lower form. The SiO₂ slab isn't in its lowest form. The values here count from the slab as it was prepared, unless they say otherwise.", "definitions": "Energies are electronic ones, in eV, with no zero-point term. A binding energy, a top and a reaction energy count from the surface and the molecule apart, and are negative where they lie lower. A reaction's top is its highest saddle, or what stands in for one, and its products may lie higher still. Its barrier is that top above the whole molecule's bound state, as it's given. No barrier was searched between that state and the gas or a path's start, so the desorption barrier is taken as the binding's size. A reaction's values are those of the site where its path was followed, and its product may lie lower at another. A table of the fastest reaction's rates takes each method's own fastest at each temperature. A star marks what is bound to the surface, and ·H a molecule or ligand that has taken up a hydrogen.", "rates": {"about": "Rates are by transition-state theory, from each named method's energies on r²SCAN+rVV10's structures, with a value for each temperature. The spread is the range of the methods' logarithms. rev-vdW-DF2 and optB88-vdW are close kin, so their agreement shows little. Gases are ideal, with their translation, rigid rotation, symmetry number and spin. Calculated vibrations are r²SCAN+rVV10's harmonic ones, of the whole molecule and of the surface's light atoms that it engages. A small imaginary one counts as real, and any under 50 cm⁻¹ is raised to that. Estimated vibrations come from a rule of ours, which turns a gas's rigid motions into soft vibrations and is fitted to calculated ones, so their prefactors are only typical ones. On 919 calculated states, most of them outside that fit, it misses the free energy's thermal part by 12% on average (about 13-fold in a rate at 280 °C), and by far more with bulky ligands, so it's shifted to match a like calculated state where there is one. Where H₂ meets a precursor's fragment, the estimate for a top or an added product is instead the median of the like calculated ones, which misses those by 7% on average. Every site is taken to cover 0.2 nm², to match the calculated one, to ignore its neighbours and to trap each molecule that strikes it while it's empty. Desorption follows from that by detailed balance. “At once” marks a constant over kT/h, about 10¹³ s⁻¹, where this theory fails and no spread is given. A reaction's rate is how fast an unreacted site is converted for good, if that were its only reaction. A product can fall back until its by-product leaves, or until a further step uses it up, which is assumed to take a second. Only the time that a site spends unreacted is counted, so a rate can exceed that step's. An H atom that splits off an arriving molecule on a metal is assumed not to return. The rate includes the wait for a molecule, so it can't exceed the collisions, and methods that all reach that limit may still differ on the barrier. Tunnelling, other conformers and a weakly bound molecule's free gliding are left out, so the spread isn't the whole error. These are single steps on an ideal face, and not rates of growth.", "celsius": [150, 250, 350], "pressures_Pa": {"precursor": 10, "co-reactant": 100}}, "surfaces": {"TiSi₂(001)": {"is": "bare C54-TiSi₂(001)", "note": "This four-layer slab takes a slight (2×1) distortion, which is calculated and not a measured one.", "work_function_eV": {"r²SCAN+rVV10": 3.84}}, "SiO₂": {"is": "amorphous SiO₂ with 4.1 OH per nm²", "note": "This is one patch of 1.5 nm² of one glass, whose sites differ from each other and from other patches'. It has strained small rings, and hollows about 5 Å deep.", "slab's_band_edges_from_the_vacuum_eV": {"r²SCAN+rVV10": {"highest_filled": -8.15, "lowest_empty": -1.93}, "HSE06-D3(BJ)": {"highest_filled": -9.09, "lowest_empty": -1.75}}}}, "precursor_on_the_clean_surfaces": {"TiSi₂(001)": {"cell": "1.57 nm², 96 atoms before the gas, 3×3 k-points and 510 eV", "doubts": ["Some of these results are doubtful; see the notes after them."], "whole_molecule": {"held_by": "1 bond between its C and the face's Ti", "shortest_distances_Å": {"its C to the face's Ti": 2.67}, "bader_charge_of_the_bound_molecule_e": 0.0, "binding_energy_eV": {"r²SCAN+rVV10": -0.94, "rev-vdW-DF2": -0.87, "optB88-vdW": -0.96, "spread": "0.09 eV (10%)"}, "vibrations": "calculated", "desorption": {"log10_prefactor_per_second_at_250_C": 16.1, "log10_rate_constant_per_second": {"r²SCAN+rVV10": [6.1, 8.1, 9.3], "rev-vdW-DF2": [6.9, 8.7, 9.8], "optB88-vdW": [5.8, 7.8, 9.1], "spread": [1.1, 0.9, 0.7]}}}, "fastest_reaction_by_r²SCAN+rVV10_at_250_C": {"equation": "Mo(C₆H₆)₂ → C₁₂H₁₁Mo* + H*, by C–H scission", "doubts": ["Some of these results are doubtful; see the notes after them."], "sort": "scission of one of its C–H bonds", "lengths_at_its_top_Å": {"C–H, parting": 1.08}, "bader_charge_of_the_gas's_atoms_at_its_end_e": -1.13, "barrier_eV": {"r²SCAN+rVV10": 1.57, "rev-vdW-DF2": 1.46, "optB88-vdW": 1.44, "spread": "0.13 eV (8%)"}, "top_eV": {"r²SCAN+rVV10": 0.63, "rev-vdW-DF2": 0.59, "optB88-vdW": 0.47, "spread": "0.16 eV (25%)"}, "reaction_energy_eV": {"r²SCAN+rVV10": -3.2, "rev-vdW-DF2": -3.04, "optB88-vdW": -3.16, "spread": "0.16 eV (5%)"}, "vibrations": "calculated", "log10_prefactor_per_second_at_250_C": 12.9, "notes_on_the_results": {"doubts": ["Its saddle is very loose, or another motion's.", "Its reaction energy is that of a lower form of the product, to which no way was calculated."]}}, "log10_rate_of_the_fastest_reaction_per_site_per_second": {"r²SCAN+rVV10": [-7.2, -5.7, -4.7], "rev-vdW-DF2": [-6.7, -5.3, -4.3], "optB88-vdW": [-5.3, -4.2, -3.4], "spread": [1.9, 1.5, 1.3]}, "notes_on_the_results": {"doubts": ["The lowest pose, at -2.43 eV in r²SCAN+rVV10, has one of the molecule's own bonds open. It isn't taken as the bound molecule, as a reaction's path opens such a bond on its way. That can be easy, and a molecule that settles in that pose is held more firmly, and may face higher barriers, than is given."]}}, "SiO₂": {"cell": "1.45 nm², 101 atoms before the gas, 1×1 k-points and 540 eV", "whole_molecule": {"held_by": "no bond or hydrogen bond, going by distances", "shortest_distances_Å": {"its Mo to the face's H": 2.81}, "bader_charge_of_the_bound_molecule_e": 0.11, "binding_energy_eV": {"r²SCAN+rVV10": -1.07, "rev-vdW-DF2": -0.94, "optB88-vdW": -1.21, "HSE06-D3(BJ)": -1.13, "ωB97M-V": -1.14, "spread": "0.27 eV (25%)"}, "vibrations": "calculated", "desorption": {"log10_prefactor_per_second_at_250_C": 16.7, "log10_rate_constant_per_second": {"r²SCAN+rVV10": [5.6, 7.7, 9.2], "rev-vdW-DF2": [7.2, 9.0, 10.2], "optB88-vdW": [4.0, 6.5, 8.1], "HSE06-D3(BJ)": [4.9, 7.2, 8.7], "ωB97M-V": [4.8, 7.1, 8.6], "spread": [3.2, 2.5, 2.1]}}}, "fastest_reaction_by_r²SCAN+rVV10_at_250_C": {"equation": "O–H* + Mo(C₆H₆)₂ → O–Mo(C₆H₆)(C₆H₆·H)*", "doubts": ["Some of these results are doubtful; see the notes after them."], "sort": "addition of the face's O–H to its C₆H₆ ligand and its Mo", "lengths_at_its_top_Å": {"O–H, parting": 3.29, "H–C, forming": 2.34, "Mo–O, forming": 2.79}, "bader_charge_of_the_gas's_atoms_at_its_end_e": 0.84, "barrier_eV": {"r²SCAN+rVV10": 1.08, "rev-vdW-DF2": 0.95, "optB88-vdW": 0.79, "HSE06-D3(BJ)": 1.28, "ωB97M-V": 1.22, "spread": "0.49 eV (45%)"}, "top_eV": {"r²SCAN+rVV10": 0.0, "rev-vdW-DF2": 0.01, "optB88-vdW": -0.42, "HSE06-D3(BJ)": 0.15, "ωB97M-V": 0.07, "spread": "0.57 eV"}, "reaction_energy_eV": {"r²SCAN+rVV10": -1.01, "rev-vdW-DF2": -0.96, "optB88-vdW": -1.34, "HSE06-D3(BJ)": -0.91, "ωB97M-V": -0.94, "spread": "0.43 eV (43%)"}, "vibrations": "calculated", "log10_prefactor_per_second_at_250_C": 12.3, "notes_on_the_results": {"doubts": ["By r²SCAN+rVV10 at 250 °C its product mostly falls back, so its rate rests on the assumed further step, and would be higher if that is quicker.", "Another proposed path, which might be lower, came to nothing in DFT.", "Its reaction energy is that of a lower form of the product, to which no way was calculated."]}}, "log10_rate_of_the_fastest_reaction_per_site_per_second": {"r²SCAN+rVV10": [-3.1, -5.2, -6.6], "rev-vdW-DF2": [-3.7, -5.7, -7.0], "optB88-vdW": [0.4, -2.0, -4.0], "HSE06-D3(BJ)": [-4.4, -6.2, -7.5], "ωB97M-V": [-4.0, -5.9, -7.2], "spread": [4.8, 4.2, 3.5]}, "other_reactions": [{"equation": "Mo(C₆H₆)₂ → Mo(C₆H₆)* + C₆H₆", "no_result": "DFT followed it, but its top, its product or its rate was unsound, so its values are left out. As calculated it wasn't clearly faster than those that are given, though it might be."}]}}, "co_reactant_on_the_clean_surface": {"TiSi₂(001)": {"cell": "1.57 nm², 96 atoms before the gas, 3×3 k-points and 510 eV", "whole_molecule": {"held_by": "no bond or hydrogen bond, going by distances", "shortest_distances_Å": {"its H to the face's Ti": 2.03}, "its_most_stretched_bond": "H–H, by 6%", "bader_charge_of_the_bound_molecule_e": -0.09, "binding_energy_eV": {"r²SCAN+rVV10": -0.43, "rev-vdW-DF2": -0.39, "optB88-vdW": -0.37, "spread": "0.06 eV (14%)"}, "vibrations": "calculated", "desorption": {"log10_prefactor_per_second_at_250_C": 14.7, "log10_rate_constant_per_second": {"r²SCAN+rVV10": [10.8, 11.5, 12.0], "rev-vdW-DF2": [11.2, 11.9, 12.3], "optB88-vdW": [11.5, 12.1, 12.5], "spread": [0.7, 0.6, 0.5]}}}, "fastest_reaction_by_r²SCAN+rVV10_at_250_C": {"equation": "H₂ → H* + H*", "doubts": ["Some of these results are doubtful; see the notes after them."], "sort": "scission of its H–H bond", "lengths_at_its_top_Å": {"H–H, parting": 1.29}, "bader_charge_of_the_gas's_atoms_at_its_end_e": -1.39, "barrier_eV": {"r²SCAN+rVV10": 0.38, "rev-vdW-DF2": 0.41, "optB88-vdW": 0.44, "spread": "0.06 eV (16%)"}, "top_eV": {"r²SCAN+rVV10": -0.05, "rev-vdW-DF2": 0.02, "optB88-vdW": 0.07, "spread": "0.12 eV"}, "reaction_energy_eV": {"r²SCAN+rVV10": -0.54, "rev-vdW-DF2": -0.45, "optB88-vdW": -0.41, "spread": "0.13 eV (24%)"}, "vibrations": "calculated", "log10_prefactor_per_second_at_250_C": 12.5, "notes_on_the_results": {"doubts": ["By r²SCAN+rVV10 at 250 °C its H could return within a second, so its rate holds only if that H is carried off."]}}, "log10_rate_of_the_fastest_reaction_per_site_per_second": {"r²SCAN+rVV10": [4.7, 4.5, 4.4], "rev-vdW-DF2": [3.8, 3.8, 3.8], "optB88-vdW": [3.2, 3.3, 3.4], "spread": [1.5, 1.2, 1.0]}}}, "co_reactant_on_what_the_precursor_leaves_at_250_C": {"SiO₂": {"the_fragment": "It's the product of O–H* + Mo(C₆H₆)₂ → O–Mo(C₆H₆)(C₆H₆·H)*. The fragment is taken as given. By r²SCAN+rVV10 at 250 °C and 10 Pa it forms at 10^-0.2 s⁻¹ for each site, and falls back at 10^5.0 s⁻¹. That first reaction has doubts of its own. ·H₂ marks a ligand that has taken up two hydrogens. An atom that is called the face's may be the fragment's.", "cell": "1.45 nm², 126 atoms before the gas, 1×1 k-points and 540 eV", "whole_molecule": {"held_by": "no bond or hydrogen bond, going by distances", "shortest_distances_Å": {"its H to the face's H": 2.26}, "bader_charge_of_the_bound_molecule_e": 0.0, "binding_energy_eV": {"r²SCAN+rVV10": -0.09, "rev-vdW-DF2": -0.09, "optB88-vdW": -0.11, "HSE06-D3(BJ)": -0.11, "ωB97M-V": -0.11, "spread": "0.02 eV"}, "vibrations": "calculated", "desorption": {"log10_rate_constant_per_second": {"r²SCAN+rVV10": ["at once", "at once", "at once"], "rev-vdW-DF2": ["at once", "at once", "at once"], "optB88-vdW": ["at once", "at once", 13.1], "HSE06-D3(BJ)": ["at once", "at once", 13.1], "ωB97M-V": ["at once", "at once", 13.1]}}}, "fastest_reaction_by_r²SCAN+rVV10_at_250_C": {"equation": "Mo(C₆H₆)(C₆H₆·H)* + H₂ → MoH(C₆H₆)(C₆H₆·H)* + H*, with that H on an atom that held the fragment, and then MoC₁₂H₁₄ leaves to the gas", "doubts": ["Some of these results are doubtful; see the notes after them."], "sort": "scission of its H–H bond across the fragment's bond to the face", "lengths_at_its_top_Å": {"H–H, parting": 0.75, "H–O, forming": 2.28, "Mo–H, forming": 2.45}, "barrier_eV": {"r²SCAN+rVV10": 0.69, "rev-vdW-DF2": 0.68, "optB88-vdW": 0.68, "HSE06-D3(BJ)": 0.66, "ωB97M-V": 0.68, "spread": "0.03 eV (4%)"}, "top_eV": {"r²SCAN+rVV10": 0.59, "rev-vdW-DF2": 0.6, "optB88-vdW": 0.57, "HSE06-D3(BJ)": 0.55, "ωB97M-V": 0.57, "spread": "0.05 eV (8%)"}, "reaction_energy_with_the_by_product_in_the_gas_eV": {"r²SCAN+rVV10": 1.17, "rev-vdW-DF2": 1.15, "optB88-vdW": 1.54, "HSE06-D3(BJ)": 1.14, "ωB97M-V": 1.25, "spread": "0.40 eV (34%)"}, "desorption_barrier_of_the_by_product_eV": {"r²SCAN+rVV10": 1.28, "rev-vdW-DF2": 1.19, "optB88-vdW": 1.52, "HSE06-D3(BJ)": 1.42, "ωB97M-V": 1.37, "spread": "0.33 eV (26%)"}, "vibrations": "calculated and estimated", "log10_prefactor_per_second_at_250_C": 11.7, "notes_on_the_results": {"doubts": ["Its by-product was taken away and the rest relaxed. A short scan of any bond that held it met nothing harder than the reaction itself, but no saddle was searched for, so the rate is an upper limit.", "A path with a saddle 0.29 eV lower was passed over, for its poorer product or its other stages."]}}, "log10_rate_of_the_fastest_reaction_per_site_per_second": {"r²SCAN+rVV10": [-4.4, -2.1, -0.9], "rev-vdW-DF2": [-4.2, -2.1, -1.0], "optB88-vdW": [-8.2, -5.2, -2.9], "HSE06-D3(BJ)": [-4.1, -1.8, -0.6], "ωB97M-V": [-5.3, -2.5, -0.9], "spread": [4.1, 3.4, 2.3]}, "other_reactions": [{"equation": "Mo(C₆H₆)(C₆H₆·H)* + H₂ → Mo(C₆H₆·H)(H₂)* + C₆H₆, with further changes of bonds, with the co-reactant's H–H bond parted", "doubts": ["Some of these results are doubtful; see the notes after them."], "r²SCAN+rVV10": {"top_eV": 1.06, "reaction_energy_with_the_by_product_in_the_gas_eV": 1.17}, "notes_on_the_results": {"doubts": ["Its top is a constrained structure, and no saddle.", "Bonds other than its own changed too, and the energies include that."]}}, {"equation": "Mo(C₆H₆)(C₆H₆·H)* + H₂ → MoH(C₆H₆)* + C₆H₆·H₂", "doubts": ["Some of these results are doubtful; see the notes after them."], "r²SCAN+rVV10": {"top_eV": 0.84, "reaction_energy_with_the_by_product_in_the_gas_eV": 1.67}, "notes_on_the_results": {"doubts": ["One of its bonds parts where no saddle was located, so its saddle is that of another stage."]}}]}}, "comparison": {"about": "These are calculated steps on ideal slabs, and no forecast of whether or where a film grows, even where the methods agree. A rule that we built on such steps called 22 of 50 published cases of selective deposition rightly (44%), where always saying “no selectivity” gets 25. What follows comes from the same states as the rates above. The precursor's uptake is how often an empty site gains it for at least a second. Where the bound molecule stays that long, every collision is assumed to count, less any that a calculated saddle before that state turns back. Otherwise it's the collisions times the chance of its likeliest reaction that leaves its central atom there. It has a range where a product can fall back or carry that atom off, or where the whole molecule, if it ignored its neighbours, would fill most sites but leaves within a second, as the further step that uses that state up takes a second or no time. Where r²SCAN+rVV10 has a by-product leave within that second, its calculated exit is the further step, and gives no range.", "log10_of_the_precursor's_uptake_on_TiSi₂(001)_over_that_on_SiO₂": {"r²SCAN+rVV10": ["-7.1 to -4.1", "-5.5 to -0.5", "-4.4 to 2.0"], "rev-vdW-DF2": ["-6.5 to -3.0", "-5.0 to 0.4", "-4.0 to 2.7"], "optB88-vdW": ["-9.5 to -6.1", "-7.9 to -2.2", "-6.5 to 0.6"], "spread": [3.1, 2.9, 2.5]}, "at_250_C": "By r²SCAN+rVV10, on TiSi₂(001) the precursor is taken up by reacting (Mo(C₆H₆)₂ → C₁₂H₁₁Mo* + H*, by C–H scission), at about 10^-6 s⁻¹. On TiSi₂(001) that reaction may have an easier way than the one that is given, so the rate may be too low. On SiO₂ the precursor is taken up by reacting (O–H* + Mo(C₆H₆)₂ → O–Mo(C₆H₆)(C₆H₆·H)*), at about 10^-5 s⁻¹, or at about 10^0 s⁻¹ if that product, which can fall back, is used up at once. On SiO₂ that reaction may have an easier way than the one that is given, so the rate may be too low. Its calculated uptake is left undecided between the two by r²SCAN+rVV10 and rev-vdW-DF2, but at least tenfold faster on SiO₂ by optB88-vdW."}}